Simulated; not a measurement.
{"formula": "RbPtPaTe3", "space_group": "Cmcm", "property": "band gap", "method": {"name": "HSE06, without phonons or spin–orbit coupling, but for the values that name the coupling", "program": "dft", "known_error": "In our three tests on gaps that end in an empty f level, HSE06 without spin–orbit coupling lay 0 to 1.1 eV above the measured optical gap."}, "notes": ["The change that spin–orbit coupling makes to the gap is from HSE06 made self-consistent with it.", "Coordinates of k are in the reciprocal axes of the conventional cell.", "The remaining notes are on the crystal's structure and ground state.", "Few compounds of Pa have been made, so a missing competing phase is likelier than usual.", "The ground state's two gaps alone don't show whether spin–orbit coupling has inverted the bands."], "structure": {"cell": {"a": 4.247, "b": 16.45, "c": 10.902}, "sites": [["Rb", "4c", 0, 0.2502, 0.25], ["Pt", "4c", 0, 0.5259, 0.25], ["Pa", "4a", 0, 0, 0], ["Te", "4c", 0, 0.927, 0.25], ["Te", "8f", 0, 0.3722, 0.5579]], "relaxed_in": "r²SCAN+rVV10", "starting_structure": "a calculated one from the Alexandria database"}, "values": {"band_gap_eV": 0.95, "gap_type": "direct", "valence_top_at": "Γ", "conduction_bottom_at": "Γ", "least_direct_gap_eV": 0.95, "band_gap_with_spin_orbit_eV": 0.87, "gap_type_with_spin_orbit": "indirect", "least_direct_gap_with_spin_orbit_eV": 0.96}, "ground_state": {"method": "r²SCAN+rVV10", "program": "dft", "energy_above_hull_meV_per_atom": 24, "band_gap_eV": 0.35, "band_gap_with_spin_orbit_eV": 0.23, "magnetic_order": "none"}, "notes_on_the_results": {"notes": ["The valence bands are as high at the zone-boundary point k = (0, 1, 0), to within 0.01 eV."]}, "run_times": {"this_property": ["HSE06 single point with band energies (12 atoms, 60 k-points, bands at 3 k-points): 3.0 min on 32 vCPUs (Intel Xeon).", "HSE06 single point with band energies, 2 runs (12 atoms): 1.8 min (10 k-points, bands at 4 k-points) and 2.7 min (24 k-points, bands at 3 k-points) on 16 vCPUs (Intel Xeon).", "HSE06 single point (12 atoms, 60 k-points): 95 s on 32 vCPUs (Intel Xeon).", "HSE06 single point, 2 runs (12 atoms): 54 s (10 k-points) and 2.0 min (24 k-points) on 16 vCPUs (Intel Xeon).", "HSE06+SOC single point with band energies, 2 runs (12 atoms, 24 k-points): 27 min (bands at 4 k-points) and 34 min (bands at 1 k-point) on 32 vCPUs (Intel Xeon).", "Together these used 37 vCPU-hours."]}}